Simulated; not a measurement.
{"formula": "AgTeF6", "space_group": "P-31c", "property": "electric field gradients and quadrupole couplings", "method": {"name": "r²SCAN", "program": "dft", "known_error": "In our tests on 74 crystals, 83 quadrupole couplings of various elements lay typically 10% from the measured ones, and within 25% four times in five, though small ones can be far off."}, "notes": ["The gradients are for atoms at rest. Vzz is the tensor's principal value of largest size.", "Spin–orbit coupling is left out, which can move the gradients at and beside Te. In our tests it moved some heavy elements' by next to nothing, and Bi's in Bi₂Se₃ by over half."], "caution": "Some of these results are doubtful; see the notes after them.", "structure": {"cell": {"a": 5.625, "c": 10.541}, "sites": [["Ag", "2c", "1/3", "2/3", 0.25], ["Te", "2b", 0, 0, 0], ["F", "12i", 0.0603, 0.3114, 0.1099]], "relaxed_in": "r²SCAN", "starting_structure": "a calculated one from the Alexandria database"}, "values": {"sites": {"Ag": {"Vzz_1e21_V_per_m2": -1.96, "asymmetry": 0.0, "Vzz_axis": "along c"}, "Te": {"Vzz_1e21_V_per_m2": -0.41, "asymmetry": 0.0}, "F": {"Vzz_1e21_V_per_m2": 16.9, "asymmetry": 0.05}}}, "ground_state": {"method": "r²SCAN", "program": "dft", "energy_above_hull_meV_per_atom": 102, "magnetic_order": "none"}, "notes_on_the_results": {"notes": ["By Löwdin's projections, Ag's d orbitals hold 9.78 electrons, and dxy + dx²−y² − (dxz + dyz)/2 − dz² is +0.02, with z along the axis of Vzz. These counts move charge from anions to cations, so they compare only between sites with like neighbours, and to about 0.03 electron. A positive imbalance makes Vzz more positive, but uneven p orbitals, which aren't counted, often outweigh it.", "At Te and F, a coarser mesh of k-points may change the gradient by up to a quarter, or by 0.04 × 10²¹ V/m² where it is small.", "The remaining notes are on the crystal's structure and ground state.", "In our runs, under 1% of the halogen-rich crystals that began from a measured structure were metals without moments. So the real crystal may distort, split its valences or take moments, and have a gap, though HSE06 seldom opened one in such a metal's own structure."]}, "run_times": {"this_property": ["r²SCAN single point with electric field gradients, 2 runs (16 atoms): 6 s (405 k-points) and 13 s (726 k-points) on 16 vCPUs (AMD EPYC).", "r²SCAN single point (16 atoms, 405 k-points): 9 s on 16 vCPUs (AMD EPYC).", "Together these used 7.5 vCPU-minutes."]}}